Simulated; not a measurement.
{"formula": "As2Se3", "space_group": "P-1", "property": "point defect", "of": {"defect": "Ge on As's site", "site": ["As", "2i", 0.0573, 0.1292, 0.1643]}, "method": {"name": "HSE06 supercell at one k-point, with the atoms held where r²SCAN+rVV10 left them after a search in PBEsol, and corrected for its size", "program": "VASP 6.6.1, with our DFT code for the band gap and the permittivities, and pydefect 0.10.1 for the correction", "known_error": "Twenty donors' levels were 0.13 eV from measured ones on average, but the eight deeper than 0.1 eV were 0.3 off and the worst 1.2; it binds localised holes less deeply than our study in r²SCAN, by up to 2 eV in the widest gaps."}, "notes": ["Only the nearest neighbours are listed, so longer bonds may be left out.", "The remaining notes are on the crystal's structure and ground state.", "The gap in r²SCAN+rVV10 is typically 20 to 30% too narrow, by our tests."], "caution": "Some of these results are doubtful; see the notes after them.", "structure": {"cell": {"a": 6.063, "b": 9.103, "c": 10.547, "alpha": 102.12, "beta": 102.63, "gamma": 89.73}, "sites": [["As", "2i", 0.0573, 0.1292, 0.1643], ["As", "2i", 0.1786, 0.8173, 0.3373], ["As", "2i", 0.3925, 0.6878, 0.6667], ["As", "2i", 0.3942, 0.3701, 0.8275], ["Se", "2i", 0.0545, 0.2848, 0.8804], ["Se", "2i", 0.0854, 0.0779, 0.3829], ["Se", "2i", 0.2316, 0.3792, 0.2438], ["Se", "2i", 0.2604, 0.4275, 0.6104], ["Se", "2i", 0.3219, 0.7824, 0.8853], ["Se", "2i", 0.4955, 0.881, 0.2551]], "relaxed_in": "r²SCAN+rVV10", "starting_structure": "a guess, made by putting other elements into another crystal's structure, and relaxing or resizing it with learned potentials"}, "values": {"host_band_gap_eV": 1.9, "stable_charges": [0, -1], "further_charges_may_be_stable": true, "transition_levels": [{"charges": "0/-1", "above_valence_band_eV": 0.55, "below_conduction_band_eV": 1.35}]}, "ground_state": {"method": "r²SCAN+rVV10", "program": "our DFT code", "energy_above_hull_meV_per_atom": 21, "magnetic_order": "none"}, "notes_on_the_results": {"notes": ["Charges from +1 to −1 were calculated, in a supercell of 60 atoms whose images lie 11.0 Å apart. There, at one mean-value k-point, away from Γ, VASP relaxed eleven defect structures with PBEsol, and then, with r²SCAN+rVV10, the best at each charge that the defect held. A relaxation stops, often at its first step in the second functional, once it is predicted to gain under 4 meV more in the first or 8 meV in the second, and that gain is counted. One that runs out of steps may have up to 50 meV left. The size correction (after Kumagai and Oba) uses a static permittivity of 7.2 to 10.2 by axis. Of three sites it is on the one that is lowest at a charge of −1, by 0.04 and 0.06 eV in PBEsol. Its other charges were started only there, and on another site its levels may differ. Of the four sites that As has, only three were calculated.", "VASP then ran HSE06 on four of the defect's structures and on the perfect cell, with the atoms held. Those are the states that were stable in r²SCAN or might become so, and the hybrid hasn't tested any other charge. The valence-band top is the perfect cell's highest level, moved by r²SCAN's step from its k-point to the true top, and the gap of 1.9 eV is HSE06's by our DFT code.", "As the Fermi level rises through the gap, the defect's charge goes from 0 to −1. (0/−1) lies 0.55 eV above the valence-band top and 1.35 eV below the conduction-band bottom. No positive state was found to be stable in the gap (but no starting structure put a second hole into the first one's distortion).", "Counting from the valence-band top, the study from r²SCAN+rVV10's energies, in the same gap, has (0/−1) at 0.57 eV. That study's energy at a charge of 0 isn't plain r²SCAN's, whose self-interaction tends to spread a carrier. The trapped hole's energy is taken from its orbital, as calculated in the same structure without that carrier.", "At a charge of −1, it has 3 Se at 2.52 Å, where As had 3 Se at 2.42 Å. At a charge of 0, with one unpaired electron and 60% of the atoms' spin on one Ge and two Se, it has 3 Se at 2.43 Å, where As had 3 Se at 2.42 Å.", "With self-interaction taken out, the study in r²SCAN traps a hole 0.57 eV from the valence-band top, at a charge of 0. Methods can differ by half an eV or more on such a carrier, even on one structure.", "The remaining notes are on the crystal's structure and ground state.", "The crystal lies 21 meV per atom above another structure of this formula, a measured one (COD 9011471) in space group P2_1/c."]}, "run_times": {"this_property": ["Our DFT code, r²SCAN single point (20 atoms, 24 k-points): 25 s on 4 vCPUs (AMD EPYC).", "Our DFT code, r²SCAN single point (20 atoms, 72 k-points): 20 s on 16 vCPUs (AMD EPYC).", "Our DFT code, r²SCAN single point with band energies, 3 runs (20 atoms, 24 k-points): from 15 s (bands at 15 k-points) to 26 s (bands at 84 k-points) on 16 vCPUs (AMD EPYC), summing to 61 s.", "Our DFT code, HSE06 single point with band energies (20 atoms, 30 k-points, bands at 4 k-points): 6.8 min on 32 vCPUs (Intel Xeon).", "Our DFT code, r²SCAN single point with band energies (20 atoms, 45 k-points, bands at 4 k-points): 17 s on 16 vCPUs (Intel Xeon).", "Our DFT code, r²SCAN DFPT Γ-point phonons, permittivity and Born charges with their ground state (20 atoms, 36 k-points, further k-points of its own for the field's response): 4.5 min on 16 vCPUs (Intel Xeon).", "pydefect, finite-size charge corrections, 15 runs: 2 to 3 s each on 4 vCPUs (AMD EPYC), summing to 38 s.", "Its runs, timed or not, include those on the perfect crystal, and the semilocal search for the defect's structures."]}}